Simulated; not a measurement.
{"formula": "La8CoIn2", "space_group": "C2/m", "property": "Bader charges", "method": {"name": "r²SCAN, with Bader's analysis of the density", "program": "our DFT code", "known_error": "In our tests on over 100 crystals, our DFT code's and VASP's mean charges of an element differed by 0.01 e in the median, and by about 0.3 e at most, in perchlorates, where our DFT code's match a calculation with all the electrons."}, "notes": ["Sites are numbered by element in the order of the structure's list, and are given only where an element's atoms differ by 0.05 e or more.", "A Bader charge is not an oxidation state: in a salt it's usually smaller, and in an alloy it also counts how the atoms share the space.", "Our own script averages the atoms' charges, and gives any maximum of the density on a bond between two like atoms of a non-metal or metalloid to those atoms.", "Electrons between the atoms, as in an electride, count as an atom's unless the density has a maximum there.", "The remaining notes are on the crystal's structure and ground state.", "r²SCAN puts the magnetic metals Cr, Fe and Co too low in energy beside many of their compounds, so one that has been made can seem unstable, most of all where that element is among its competing phases.", "r²SCAN can give a metal moments that are too large, or that the real one lacks, and can choose the wrong order."], "structure": {"cell": {"a": 18.94, "b": 5.657, "c": 6.919, "beta": 112.07}, "sites": [["La", "4i", 0.0873, 0, 0.379], ["La", "4i", 0.1448, 0, 0.9189], ["La", "4i", 0.2848, 0, 0.7567], ["La", "4i", 0.4979, 0, 0.214], ["Co", "2a", 0, 0, 0], ["In", "4i", 0.3273, 0, 0.3177]], "relaxed_in": "r²SCAN", "starting_structure": "a calculated one from the Alexandria database"}, "values": {"mean_charges_e": {"La": 0.66, "Co": -1.75, "In": -1.78}, "charges_of_unlike_sites_e": {"La1": 0.55, "La2": 0.75, "La3": 0.77, "La4": 0.58}, "mean_basin_volumes_Å3": {"La": 29.6, "Co": 25.7, "In": 40.3}}, "ground_state": {"method": "r²SCAN", "program": "our DFT code", "energy_above_hull_meV_per_atom": 23, "magnetic_order": "antiferromagnetic"}, "run_times": {"this_property": ["Our DFT code, r²SCAN single point with Bader charges (22 atoms, 120 k-points, spin-polarised): 3.6 min on 16 vCPUs (AMD EPYC)."]}}